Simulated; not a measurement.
{"formula": "Y5Se2S5", "space_group": "C2/m", "property": "relaxed structure and formation energy", "method": {"name": "r²SCAN", "program": "dft", "known_error": "On compounds other than oxides and halides in our tests, it missed measured formation enthalpies by 0.06 eV per atom and volumes by 1.6% on average. Its competing phases and elements may have used any of our builds. Put on one zero, their energies agreed within 0.13 meV per atom in nine of ten, but about one magnetic run in fifty ended in another state."}, "notes": ["A learned potential took the relaxation's first steps, and DFT finished it. No distortion of lower symmetry was looked for, except any that an order of spins or orbitals brings, so the crystal may be unstable against one.", "The hull is built from a list of measured and predicted phases of these elements, in the same method. Most of those were relaxed by a learned potential and then loosely by DFT, which in a few left the potential's cell as it was.", "In our tests the cohesive energies of 22 transition metals missed by 0.4 eV per atom on average, and a compound carries its elements' errors in proportion.", "The states at the Fermi level are averaged over about 0.1 eV.", "A label such as Y1 counts that element's sites, in the structure's order.", "The formation energy is relative to hcp Y (ferromagnetic in r²SCAN, unlike the real metal; the moments lower that metal by about 40 meV per Y atom), trigonal Se and orthorhombic S₈.", "Our list of phases has no other structure of this formula, so none was compared."], "structure": {"cell": {"a": 12.983, "b": 3.827, "c": 11.845, "beta": 103.72}, "sites": [["Y", "2a", 0, 0, 0], ["Y", "4i", 0.1142, 0, 0.4287], ["Y", "4i", 0.2908, 0, 0.1846], ["Se", "4i", 0.0418, 0, 0.7814], ["S", "2d", 0, 0.5, 0.5], ["S", "4i", 0.2618, 0, 0.6462], ["S", "4i", 0.3427, 0, 0.9491]], "relaxed_in": "r²SCAN", "before_relaxation": {"source": "a calculated one from the Alexandria database", "space_group": "C2/m", "cell": {"a": 13.023, "b": 3.836, "c": 11.878, "beta": 103.52}, "sites": [["Y", "2a", 0, 0, 0], ["Y", "4i", 0.1147, 0, 0.4292], ["Y", "4i", 0.2901, 0, 0.184], ["Se", "4i", 0.0418, 0, 0.7807], ["S", "2d", 0, 0.5, 0.5], ["S", "4i", 0.262, 0, 0.6468], ["S", "4i", 0.3427, 0, 0.9499]]}}, "values": {"formation_energy_eV_per_atom": -2.314, "energy_above_hull_meV_per_atom": 24, "cohesive_energy_eV_per_atom": 5.68, "band_gap_eV": 0.0, "states_at_fermi_level_per_eV_per_atom": 0.12, "unenhanced_sommerfeld_coefficient_mJ_per_K2_per_mol_of_atoms": 0.29, "density_g_per_cm3": 4.43, "volume_Å3_per_atom": 23.82, "magnetic_order": "none", "dimensions_of_bonding": 3, "is_polar": false, "nearest_neighbours_Å": {"Y–S": 2.68, "Y–Se": 2.77}, "neighbours": {"Y1": "4 S at 2.76 Å and 2 Se at 2.77 Å [YS₄Se₂ octahedron, angles 85 to 95°]", "Y2": "5 S (2 at 2.68, 2 at 2.78 and 1 at 2.82 Å) and 1 Se at 2.81 Å [YS₅Se octahedron, angles 87 to 94°]", "Y3": "5 S (2 at 2.81, 2 at 2.97 and 1 at 3.02 Å) and 2 Se at 2.85 Å", "Se": "4 Y (1 at 2.77, 1 at 2.81 and 2 at 2.85 Å)", "S1": "4 Y at 2.68 Å", "S2": "5 Y (2 at 2.78, 1 at 2.82 and 2 at 2.97 Å)", "S3": "5 Y (2 at 2.76, 2 at 2.81 and 1 at 3.02 Å)"}, "shortest_distances_of_other_pairs_Å": {"Y–Y": 3.75}, "lowest_mixture_of_other_formulas": [{"formula": "Y2SeS2", "space_group": "Immm", "share_of_atoms": 0.625, "formation_energy_eV_per_atom": -2.339, "structure_is_by_analogy": true}, {"formula": "Y5S6", "space_group": "C2/m", "share_of_atoms": 0.306, "formation_energy_eV_per_atom": -2.368, "structure_is_from": "Alexandria"}, {"formula": "Y2Se3", "space_group": "Fddd", "share_of_atoms": 0.069, "formation_energy_eV_per_atom": -2.198, "structure_is_from": "the Materials Project"}], "energy_above_that_mixture_meV_per_atom": 24}, "notes_on_the_results": {"notes": ["Through its 2 Se and 4 S, Y1 shares edges with 8 Y, and corners with 6 Y (Y–Se/S–Y 125 to 157°). Through its 1 Se and 5 S, Y2 shares edges with 6 Y, and corners with 9 Y (Y–S/Se–Y 114 to 180°). Through its 2 Se and 5 S, Y3 shares faces with 2 Y, edges with 6 Y, and corners with 8 Y.", "The relaxed crystal is itself among the listed phases, one from Alexandria.", "No lower state came from starting with parallel spins."]}, "run_times": {"relaxation_and_ground_state": ["The learned potential PET-MAD, first guess at the structure, which DFT may not use (12 atoms): 9 s on 4 vCPUs (Intel Xeon).", "r²SCAN single point, 3 runs (12 atoms): from 10 s (120 k-points, light settings) to 21 s (120 k-points, spin-polarised, light settings) on 4 vCPUs (Intel Xeon 6975P-C), summing to 49 s.", "r²SCAN single point, 2 runs (12 atoms): 6 s (120 k-points, spin-polarised, light settings) and 9 s (400 k-points) on 16 vCPUs (AMD EPYC).", "r²SCAN relaxation (12 atoms, 150 k-points, 5 steps): 13 s on 16 vCPUs (Intel Xeon).", "r²SCAN single point with band energies (12 atoms, 160 k-points, bands at 236 k-points): 71 s on 4 vCPUs (Intel Xeon Platinum 8488C).", "Together these used 16 vCPU-minutes."]}}